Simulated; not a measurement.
{"formula": "LaBiAl2O6", "space_group": "Imm2", "property": "surface energy and band edges", "of": {"face": "(1 3 0)", "termination": "half a plane of LaO, with O at 0.15 Å beneath it as cut"}, "method": {"name": "r²SCAN on a slab, with HSE06 for the band edges that are marked so", "program": "dft", "known_error": "In our tests on ten faces, ionisation energies were on average 0.4 eV off in HSE06 and 0.8 in r²SCAN, and up to 1.1 and 1.7 too low (MgO), and seven faces' affinities 0.3 and 0.4 eV off on average, and up to 0.9 and 1.2; the surface energy is untested."}, "notes": ["The band edges are the crystal's own, and leave out the face's states in the gap.", "The cut leaves half of one plane on each side, and a face that ends in a whole plane can have very different values.", "The slab is bare and stoichiometric. A learned potential (PET-OMat) chose its cut and starting positions, from which r²SCAN relaxed it, with its middle held. A reconstruction may have been missed.", "The remaining notes are on the crystal's structure and ground state.", "With spin–orbit coupling a gap in r²SCAN is usually too narrow, so it needn't be nearer the real one than the gap without."], "caution": "Some of these results are doubtful; see the notes after them.", "values": {"surface_energy_J_per_m2": 1.31, "ionisation_energy_eV": 5.83, "electron_affinity_eV": 1.91, "ionisation_energy_hse06_eV": 6.38, "electron_affinity_hse06_eV": 1.67, "gap_at_face_eV": 3.46, "filled_surface_states_above_valence_top_eV": 0.23, "empty_surface_states_below_conduction_bottom_eV": 0.22, "tensile_surface_stress_averaged_over_directions_N_per_m": 1.1, "outer_atoms_move_out_from_slab_middle_A": {"O": -0.06, "La": -0.19}}, "structure": {"cell": {"a": 5.377, "b": 7.542, "c": 5.423}, "sites": [["La", "2a", 0, 0, 0], ["Bi", "2b", 0, 0.5, 0.0525], ["Al", "4d", 0, 0.2464, 0.4907], ["O", "2a", 0, 0, 0.4446], ["O", "2b", 0, 0.5, 0.4931], ["O", "8e", 0.2455, 0.273, 0.2273]], "relaxed_in": "r²SCAN", "starting_structure": "a calculated one, made by putting other elements into a structure from the Materials Project or the Crystallography Open Database and relaxing it with the learned potential PET-OMat", "slab": {"atoms": 160, "thickness_A": 18.2, "surface_cell": {"a": 5.42, "b": 17.81, "gamma": 90.0}}}, "ground_state": {"method": "r²SCAN", "program": "dft", "energy_above_hull_meV_per_atom": 34, "magnetic_order": "none"}, "notes_on_the_results": {"notes": ["Those differ slightly, which adds to the error of any difference between the runs, and can by itself fail a check.", "The cut breaks 14.5 La–O (2.64 to 2.74 Å), 10.4 Al–O (1.88 to 1.96 Å) and 4.1 Bi–O (2.36 Å) bonds per nm², besides 10.4 Bi–O (2.75 to 3.04 Å) contacts, for the two new faces together.", "The values leave out spin–orbit coupling, which takes the crystal's gap from 3.91 to 3.43 eV, and can move both band edges.", "Another cut of this face, which the learned potential puts about as low or lower, wasn't calculated to the end or failed a check.", "The remaining notes are on the crystal's structure and ground state.", "The crystal's relaxation began in space group Cm with 10 atoms in the primitive cell, and ended within 0.03 Å of the higher symmetry of space group Imm2.", "Without spin–orbit coupling, a wide gap in r²SCAN of an oxide of Bi is typically within about 10% of the measured edge of absorption."]}, "run_times": {"this_property": ["The learned potential PET-OMat, first guess at the structure, which DFT may not use (10 atoms): 8 s on 4 vCPUs (Intel Xeon).", "The learned potential PET-OMat, screening and relaxations of candidate slabs, 5 runs (at most 128 atoms): from 1.7 min (1 face) to 8.6 min (12 faces) on 16 vCPUs, summing to 18 min.", "r²SCAN single point, 2 runs (50 atoms, cell with vacuum): 37 s (16 k-points) and 2.6 min (121 k-points) on 16 vCPUs (AMD EPYC).", "r²SCAN single point, 5 runs: from 8 s to 19 s (both of those: 10 atoms, 132 k-points) on 4 vCPUs, summing to 67 s.", "r²SCAN single point, 19 runs: from 11 s (20 atoms, 88 k-points) to 3.9 min (80 atoms, 60 k-points, cell with vacuum) on 16 vCPUs, summing to 22 min.", "r²SCAN relaxation in a fixed cell, 6 runs (cell with vacuum): from 31 s (60 atoms, 6 k-points, 9 steps) to 2.3 min (160 atoms, 3 k-points, 10 steps) on 16 vCPUs, summing to 8.4 min.", "r²SCAN single point with band energies, 3 runs (bands at 22 k-points, cell with vacuum): from 2.0 min (100 atoms, 12 k-points) to 5.6 min (160 atoms, 8 k-points) on 16 vCPUs (AMD EPYC), summing to 13 min.", "r²SCAN single point with band energies, 2 runs (10 atoms, bands at 1 k-point): 6 s (48 k-points) and 6 s (4×4×4 k-mesh) on 4 vCPUs (AMD EPYC).", "HSE06 single point with band energies (10 atoms, 48 k-points, bands at 5 k-points): 9 s on 16 vCPUs (AMD EPYC).", "HSE06 single point, 2 runs (cell with vacuum): 1.7 min (60 atoms, 6 k-points) and 2.7 min (100 atoms, 3 k-points) on 16 vCPUs.", "Together these used 18 vCPU-hours.", "These runs were for 7 cuts of its faces together."]}}